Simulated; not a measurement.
{"formula": "Mg2GaAl", "space_group": "P4/mmm", "property": "plasma frequency and Fermi velocity", "method": {"name": "r²SCAN", "program": "The DFT code and BoltzTraP2 26.3.1", "known_error": "In our tests on 28 metals, its plasma frequencies missed the measured ones by 13% in the median and were mostly too high, most of all in the magnets Fe and FeSn, at 1.7 and 2.6 times the measured."}, "notes": ["BoltzTraP2 interpolated the bands from 624 irreducible k-points. The sums over the Fermi surface are at 300 K, without spin–orbit coupling. The plasma frequency is Drude's, unscreened. All electrons are taken to have one mean free path λ, which isn't calculated. Correlations that make electrons heavier are left out."], "structure": {"cell": {"a": 4.218, "c": 4.172}, "sites": [["Mg", "2e", 0, 0.5, 0.5], ["Ga", "1a", 0, 0, 0], ["Al", "1c", 0.5, 0.5, 0]], "relaxed_in": "r²SCAN", "starting_structure": "a calculated one from the Alexandria database"}, "values": {"plasma_frequency_eV": 9.2, "rms_fermi_velocity_1e5_m_per_s": 13.0, "resistivity_times_mean_free_path_1e-16_ohm_m2": 7.81, "lowest_plasma_frequency_eV": 8.57, "highest_plasma_frequency_eV": 9.49, "resistivity_times_mean_free_path_along_best_axis_1e-16_ohm_m2": 7.37, "resistivity_times_mean_free_path_along_worst_axis_1e-16_ohm_m2": 8.85}, "ground_state": {"method": "r²SCAN", "program": "dft", "energy_above_hull_meV_per_atom": 59, "magnetic_order": "none"}, "notes_on_the_results": {"notes": ["The plasma frequency is 9.49 eV in the ab plane and 8.57 along c, with a root mean square of 9.20. On their own k-mesh, these sums have 0.35 states per eV and atom at the Fermi level.", "The resistivity times λ is 7.37 × 10⁻¹⁶ Ω m² in the ab plane and 8.85 along c, with a harmonic mean of 7.81."]}, "run_times": {"this_property": ["r²SCAN single point with band energies, 5 runs (4 atoms, 588 k-points): from 7 s (bands at 105 k-points) to 14 s (bands at 624 k-points) on 4 vCPUs (Intel Xeon), summing to 46 s.", "BoltzTraP2, band interpolation and Boltzmann transport, 3 runs (4 atoms, 6 bands): from 8 s (105 irreducible k-points) to 9 s (624 irreducible k-points) on 4 vCPUs (AMD EPYC), summing to 26 s.", "Together these used 4.8 vCPU-minutes."]}}